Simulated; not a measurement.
{"formula": "Ba6SrZr(BO3)6", "space_group": "R-3", "property": "doping limits", "method": {"name": "r²SCAN supercells of the charged native defects, at one k-point, corrected for their size, and set against HSE06's band edges", "program": "VASP 6.6.1, with our DFT code for the band edges and the permittivity, and pydefect 0.10.1 for the correction", "known_error": "Where two crystals' limits differed by 0.75 eV or more, the one with the lower value had reached the higher measured carrier density in 26 of 26 p-type pairs, mostly against three oxides, and 36 of 47 n-type ones, and in wide gaps the limits can be too hopeful by 0.7 eV or more."}, "notes": ["A limit is the Fermi level at which the first of these native defects costs nothing, and says nothing of whether a dopant dissolves or is shallow.", "Aligned by the mean electrostatic potential, HSE06's valence-band top lies 0.82 eV below r²SCAN's, and its conduction-band bottom 0.39 eV above r²SCAN's, whose gap is 4.66 eV with the supercell's settings. HSE06 can make a gap this wide too narrow, and both limits too hopeful. In our tests the limits were up to 0.7 eV too hopeful in main-group oxides and nitrides, and the gaps fell shortest in salts, while those of titanates and a tantalate were about right. The chemical potentials are bounded by the crystal's competing phases, calculated in our DFT code with r²SCAN at 0 K, and by O₂ at 1000 K and 1 bar, with free energies from CODATA and the NIST-JANAF tables. Any lower form of its own formula is ignored.", "The remaining notes are on the crystal's structure and ground state.", "The gap in r²SCAN is typically 20 to 30% too narrow, by our tests."], "values": {"host_band_gap_eV": 5.88, "p_type_limit_above_valence_band_eV": 1.36, "n_type_limit_below_conduction_band_eV": 1.38, "growth_for_these_limits": "the best for each doping"}, "structure": {"cell": {"a": 12.982, "c": 9.627}, "sites": [["Ba", "18f", 0.0371, 0.4678, 0.3092], ["Sr", "3a", 0, 0, 0], ["Zr", "3b", 0, 0, 0.5], ["B", "18f", 0.0596, 0.1925, 0.2433], ["O", "18f", 0.0092, 0.2575, 0.1995], ["O", "18f", 0.0377, 0.8692, 0.1605], ["O", "18f", 0.0423, 0.1517, 0.3822]], "relaxed_in": "r²SCAN", "starting_structure": "a calculated one from the Materials Cloud three-dimensional crystals database, as copied in the data set Massive Atomic Diversity"}, "ground_state": {"method": "r²SCAN", "program": "our DFT code", "energy_above_hull_meV_per_atom": 0, "magnetic_order": "none"}, "notes_on_the_results": {"notes": ["The limits are from vacancies of Ba, Sr, Zr, B and O; the vacancy of a whole BO₃ ion; interstitial Ba, Sr, Zr, B and O; the antisites O on Ba, O on Sr, O on Zr, O on B, Ba on O, Sr on O, Zr on O, Zr on Ba, Zr on Sr, Zr on B, B on O, Ba on Zr, Sr on Zr and B on Zr. Net charges are in brackets, with any spin. With its electrons paired, each is taken at its usual charges, or, if it has none, at growing charges of both signs, up to one that is too great for it, and beyond 4 only as far as its ions' full charges lead. Unpaired electrons are tried where one of those states has a level for them. A listed state needn't be the defect's stable one anywhere in the gap, and at a high charge may include carriers that the host traps beside it. No molecular ion was calculated as an interstitial. The supercell has 64 atoms, and its images lie 9.9 Å apart. There, at one mean-value k-point, away from Γ, VASP relaxed 176 defect structures with PBEsol, and then, with r²SCAN, each defect's best at each charge that it held. A relaxation stops, often at its first step in the second functional, once it is predicted to gain under 4 meV more in the first or 8 meV in the second, and that gain is counted. One that runs out of steps may have up to 50 meV left. The size correction (after Kumagai and Oba) uses a static permittivity of 11.6 to 12.1 by axis.", "p-type limit: 1.36 eV, counted from the valence-band top into the gap. With the Fermi level there, Zr on Sr (2+) costs nothing. This is in the growth that favours p-type doping most, with chemical potentials, counted from the elements at 0 K, of −5.37 eV for Ba, −5.66 eV for Sr, −9.88 eV for Zr, −5.28 eV for B and −1.10 eV for O, in equilibrium with O₂ gas at 1000 K and 1 bar, solid Ba₃(BO₃)₂ from our own calculations, solid BaSrB₂O₅ (structure by analogy) and solid Ba₂Sr(BO₃)₂ from OQMD. The limit depends on how stable solid Ba₃(BO₃)₂, solid BaSrB₂O₅ and solid Ba₂Sr(BO₃)₂ really are, for which only a predicted structure was used.", "In that growth, with the Fermi level at the valence-band top, the formation energies, in the order in which the donors would pin it, are −2.73 eV for Zr on Sr (2+), −1.93 eV for the O vacancy (2+), −1.10 eV for Zr on Ba (2+), −1.43 eV for the BO₃ vacancy (3+), −0.93 eV for interstitial B (3+), −1.44 eV for B on O (5+), −1.06 eV for Ba on O (4+), −0.30 eV for Sr on O (4+), 1.66 eV for B on O (4+, spin 1/2), 1.33 eV for the BO₃ vacancy (2+, spin 1/2), 2.21 eV for Ba on O (3+, spin 1/2), 1.75 eV for interstitial Ba (2+), 2.91 eV for Sr on O (3+, spin 1/2), 3.04 eV for interstitial Zr (3+, spin 1/2), 3.04 eV for B on O (3+), 5.88 eV for Zr on O (4+), 4.99 eV for O on Sr (3+, spin 1/2), 1.73 eV for Zr on B (+), 2.22 eV for the O vacancy (+, spin 1/2), 8.30 eV for Zr on O (3+, spin 1/2), 5.70 eV for Sr on O (2+), 6.09 eV for B on O (2+, spin 1/2), 3.14 eV for Zr on Ba (+, spin 1/2), 6.39 eV for Ba on O (2+), 3.98 eV for O on B (+), 4.86 eV for O on Ba (+, spin 1/2), 11.38 eV for Zr on O (2+), 6.28 eV for interstitial Ba (+, spin 1/2), 10.01 eV for B on O (+), 10.31 eV for Sr on O (+, spin 1/2) and 14.99 eV for Zr on O (+, spin 1/2). For a lower form of interstitial Ba (2+), interstitial Sr (2+), interstitial Zr (4+), O on Sr (2+), a lower form of Ba on O (4+), Ba on O (+), a lower form of Sr on O (4+), a lower form of Zr on O (4+), Zr on O (6+) and Zr on O (5+) there is only a rough estimate from PBEsol, by which each would pin the Fermi level later. Zr on Sr (2+) has 6 O at 2.12 Å, where Sr had 6 O at 2.52 Å.", "n-type limit: 1.38 eV, counted from the conduction-band bottom into the gap. With the Fermi level there, Sr on Zr (2−) costs nothing. This is in the growth that favours n-type doping most, with chemical potentials, counted from the elements at 0 K, of −2.18 eV for Ba, −2.56 eV for Sr, −2.59 eV for Zr, −0.30 eV for B and −4.40 eV for O, in equilibrium with solid Ba₇Zr(BO₃)₆ (structure by analogy), solid BaZr(BO₃)₂ from the Materials Project, solid ZrB₂ from the Materials Project and solid BaZrO₃ from the Materials Project. The limit depends on how stable solid Ba₇Zr(BO₃)₆ really is, for which only a predicted structure was used.", "In that growth, with the Fermi level at the conduction-band bottom, the formation energies, in the order in which the acceptors would pin it, are −2.76 eV for Sr on Zr (2−), −2.35 eV for Ba on Zr (2−), −4.57 eV for the Zr vacancy (4−), −2.12 eV for the Ba vacancy (2−), −1.58 eV for interstitial O (2−), −1.36 eV for the Sr vacancy (2−), −1.33 eV for the B vacancy (3−), −0.10 eV for the Zr vacancy (3−, spin 1/2), 0.85 eV for O on Zr (4−), 0.84 eV for B on O (3−), 0.52 eV for B on Zr (−), 1.38 eV for B on O (2−, spin 1/2), 1.76 eV for the B vacancy (2−, spin 1/2), 3.45 eV for O on B (3−), 4.25 eV for O on Zr (3−, spin 1/2), 3.42 eV for O on Ba (2−), 7.27 eV for Zr on O (4−), 1.85 eV for interstitial O (−, spin 1/2), 8.19 eV for Sr on O (4−, spin 1), 4.45 eV for O on Sr (2−), 7.04 eV for Zr on O (3−, spin 1/2), 2.41 eV for the Ba vacancy (−, spin 1/2), 2.42 eV for Sr on Zr (−, spin 1/2), 7.84 eV for Sr on O (3−, spin 3/2), 2.92 eV for Ba on Zr (−, spin 1/2), 6.03 eV for O on B (2−, spin 1/2), 3.30 eV for B on O (−), 7.46 eV for Zr on O (2−), 4.02 eV for the Sr vacancy (−, spin 1/2), 8.33 eV for Sr on O (2−), 8.44 eV for Ba on O (2−), 9.09 eV for O on Zr (2−, spin 1), 7.41 eV for O on Ba (−, spin 1/2), 8.18 eV for Zr on O (−, spin 1/2), 8.19 eV for O on Sr (−, spin 1/2), 8.36 eV for Sr on O (−, spin 1/2), 8.56 eV for Ba on O (−, spin 1/2), 9.17 eV for O on B (−) and 14.30 eV for O on Zr (−, spin 3/2). Where a defect costs more at a greater charge, by these energies it never takes that charge with the Fermi level in the gap. For O on Ba (4−), O on Sr (4−), O on Zr (6−), a lower form of O on B (3−), O on B (5−), a lower form of O on B (2−, spin 1/2), Ba on O (4−) and a lower form of Sr on O (4−, spin 1) there is only a rough estimate from PBEsol, by which each would pin the Fermi level later. Sr on Zr (2−) has 6 O at 2.44 Å, where Zr had 6 O at 2.09 Å.", "O on Ba (2+), O on Sr (4+), O on Zr (2+), O on Zr (+), O on B (3+) and O on B (2+) are left out, since each doesn't hold that charge here, and takes electrons from the valence band or from distant atoms. Ba on O (3−) is left out, since it doesn't hold that charge here, and gives electrons to the conduction band or to distant atoms. Whether a defect holds a charge was tested only in PBEsol or r²SCAN, so a state that is left out might be held with the Fermi level between r²SCAN's band edge and HSE06's. One of the runs for O on Zr (−, spin 3/2) gave no usable energy, so a cheaper form may have been missed. A hole or an electron in a wide orbital that is made of a band's own states is taken to move with that band's edge from r²SCAN to HSE06. The formation energies above include that change, which is 0.82 eV for O on Sr (3+, spin 1/2), 0.82 eV for the Sr vacancy (−, spin 1/2), 0.82 eV for the Zr vacancy (3−, spin 1/2), 0.82 eV for O on Zr (2−, spin 1), 1.65 eV for O on Zr (−, spin 3/2), 0.82 eV for Ba on Zr (−, spin 1/2) and 0.82 eV for Sr on Zr (−, spin 1/2)."]}, "run_times": {"this_property": ["Our DFT code, r²SCAN single point (32 atoms, 3×3×3 k-mesh): 8 s on 4 vCPUs (AMD EPYC).", "Our DFT code, HSE06 single point with band energies (32 atoms, 3×3×3 k-mesh, bands at 2 k-points): 2.4 min on 16 vCPUs (AMD EPYC).", "Our DFT code, r²SCAN single point with band energies (32 atoms, 54 k-points, bands at 4 k-points): 21 s on 4 vCPUs (Intel Xeon 6975P-C).", "Our DFT code, r²SCAN DFPT Γ-point phonons, permittivity and Born charges with their ground state (32 atoms, 3×3×3 k-mesh, further k-points of its own for the field's response): 65 s on 16 vCPUs (AMD EPYC).", "pydefect, finite-size charge corrections, 252 runs: 2 to 4 s each on 4 vCPUs (AMD EPYC), summing to 12 min.", "Its runs, timed or not, include those on the perfect crystal, and any on an element, but not those behind its hull of competing phases."]}}